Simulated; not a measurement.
{"formula": "Ba2GeS4", "space_group": "Pnma", "property": "point defect", "of": {"defect": "Cl on S's site", "site": ["S", "8d", 0.1743, 0.5131, 0.6471]}, "method": {"name": "r²SCAN+rVV10 supercell at one k-point, searched from several starting structures in PBEsol, corrected for its size, and set against HSE06's band edges", "program": "VASP 6.6.1, with our DFT code for the band edges and the permittivity, and pydefect 0.10.1 for the correction"}, "notes": ["Only the nearest neighbours are listed, so longer bonds may be left out.", "The remaining notes are on the crystal's structure and ground state.", "A real form can lie above another if it is made at high pressure or temperature. DFT can also misrank two forms, as r²SCAN puts rutile above anatase, and hcp Co above bcc.", "The gap in r²SCAN+rVV10 is typically 20 to 30% too narrow, by our tests."], "caution": "Some of these results are doubtful; see the notes after them.", "structure": {"cell": {"a": 8.963, "b": 6.831, "c": 12.279}, "sites": [["Ba", "4c", 0.0186, 0.25, 0.1704], ["Ba", "4c", 0.3738, 0.25, 0.9179], ["Ge", "4c", 0.2725, 0.25, 0.5754], ["S", "4c", 0.0161, 0.25, 0.9048], ["S", "4c", 0.1877, 0.25, 0.4062], ["S", "8d", 0.1743, 0.5131, 0.6471]], "relaxed_in": "r²SCAN+rVV10", "starting_structure": "a measured one from the Crystallography Open Database"}, "values": {"stable_charges": null, "transition_levels": null, "formation_energy_with_fermi_level_at_valence_band_top_eV": null, "formation_energy_with_fermi_level_in_mid_gap_eV": null}, "ground_state": {"method": "r²SCAN+rVV10", "program": "our DFT code", "energy_above_hull_meV_per_atom": 15, "magnetic_order": "none"}, "notes_on_the_results": {"notes": ["The perfect crystal gains by a distortion that a defect or a carrier set off in another calculation, so it is probably unstable at 0 K, and these numbers are for the undistorted form.", "Charges from +1 to −1 were calculated, in a supercell of 56 atoms whose images lie 11.3 Å apart. There, at one mean-value k-point, away from Γ, VASP relaxed twelve defect structures with PBEsol, and then, with r²SCAN+rVV10, the best at each charge that the defect held. A relaxation stops, often at its first step in the second functional, once it is predicted to gain under 4 meV more in the first or 8 meV in the second, and that gain is counted. One that runs out of steps may have up to 50 meV left. The size correction (after Kumagai and Oba) uses a static permittivity of 13 to 21 by axis. Of three sites it is on the one that is lowest at a charge of +1, by 0.07 and 0.26 eV in PBEsol. Its other charges were started only there, and on another site its levels may differ.", "The band edges are HSE06's, by our DFT code, 3.4 eV apart. Aligned by the mean electrostatic potential, HSE06's valence-band top lies 0.38 eV below r²SCAN+rVV10's, and its conduction-band bottom 0.23 eV above r²SCAN+rVV10's, whose gap is 2.76 eV with the supercell's settings. Unless it is said below, a deep level stays put while those edges move, so its depth changes by that edge's shift.", "The defect's levels aren't settled, since at a charge of −1 the whole cell rearranged. Started from the same rearrangement, the perfect supercell gains nothing that matters in PBEsol, so the rearrangement is the defect's own, and reaches too far for this cell.", "The study goes on without counting those runs of the defect, so none of the numbers below is settled. As the Fermi level rises through the gap, the defect's charge goes from +1 to −1. (+1/−1) lies 2.27 eV above the valence-band top and 1.09 eV below the conduction-band bottom. It takes more than one electron at once (negative U), and there the charge 0 lies 0.26 eV higher. A missing state could only deepen the donor level.", "At a charge of +1, it has 1 Ge at 2.34 Å and 2 Ba at 3.27 to 3.34 Å, where S had 1 Ge at 2.19 Å and 2 Ba at 3.21 to 3.26 Å, and lies 0.7 Å off the site. At a charge of −1, it has 1 Ge at 2.88 Å, 4 Ba at 2.94 to 3.74 Å and 2 S at 3.19 to 3.23 Å, where S had 1 Ge at 2.19 Å, 2 Ba at 3.21 to 3.27 Å and 1 S at 3.24 Å, and lies 0.8 Å off the site, and one S atom has moved 1.0 Å away from the defect's site.", "Formation energy, not settled: 0.94 eV with the Fermi level in mid-gap (−0.74 eV at the valence-band top and 0.44 eV at the conduction-band bottom), under the conditions of growth that favour the defect most, with chemical potentials, counted from the elements at 0 K, of −2.49 eV for Cl and −0.96 eV for S, in equilibrium with elemental Ge and solid BaCl₂ from the Materials Project. Where the energy is below zero, the defect would form until it had moved the Fermi level.", "At a charge of −1 the defect can capture a hole from the valence-band top, which frees 2.01 eV. Its luminescence isn't settled, since its levels aren't, so these numbers are only for information. The atoms then move, by 14.9 amu^½ Å in mass-weighted distance, and give 1.13 eV to phonons, so the emission peaks at 0.89 eV. Of that relaxation, 0.22 eV is the correction for the cell's size, mostly for the ions' polarisation beyond it. The motion and its forces are only those within the cell. By the forces that set off that motion, the phonons' mean energy is 22 meV, and so the Huang–Rhys factor is 51. That makes the band 0.37 eV wide at half its height in the cold, and 0.58 eV at 300 K. The two states' parabolas cross 0.18 eV up, which is the classical barrier to capture without light. Any error in HSE06's gap passes into these energies. This capture is at the level (0/−1), 2.01 eV above the valence-band top and 1.35 eV below the conduction-band bottom. That isn't among the levels above, since the state at a charge of 0 misses being stable by 0.26 eV where it comes nearest. In that state, with one unpaired electron and 58% of the atoms' spin on one Ge and one S, it has 1 Ge at 2.74 Å and 4 Ba at 3.02 to 3.40 Å, where S had 1 Ge at 2.19 Å and 2 Ba at 3.21 to 3.33 Å, and lies 0.9 Å off the site.", "At a charge of −1 at least one starting structure didn't settle, or rearranged the whole cell, and is left out.", "These further numbers aren't settled. Another state at a charge of −1 isn't counted, since the whole cell rearranged. If it is counted, then by r²SCAN+rVV10's own states, at +1, 0 and −1, (+1/−1) lies 1.28 eV below the conduction-band bottom.", "The remaining notes are on the crystal's structure and ground state.", "The crystal lies 15 meV per atom above another structure of this formula, one built by analogy with a form of Sr₂GeS₄, in space group P2_1/m."], "on_the_method": {"known_error": "Twenty donors' levels were 0.15 eV from measured ones on average, but the seven deeper than 0.1 eV were 0.4 off and the worst 1.4; formation energies were 0.5 eV off for Schottky and Frenkel pairs, nearly all in halides, and a like calculation of neutral oxygen vacancies was 0.8 eV off."}}, "run_times": {"this_property": ["Our DFT code, r²SCAN single point (28 atoms, 18 k-points): 24 s on 4 vCPUs (AMD EPYC).", "Our DFT code, r²SCAN single point (28 atoms, 48 k-points): 8 s on 16 vCPUs (AMD EPYC).", "Our DFT code, r²SCAN single point with band energies, 2 runs (28 atoms, 18 k-points): 13 s (bands at 19 k-points) and 22 s (bands at 44 k-points) on 16 vCPUs (AMD EPYC).", "Our DFT code, HSE06 single point with band energies (28 atoms, 18 k-points, bands at 1 k-point): 3.6 min on 32 vCPUs (AMD EPYC).", "Our DFT code, r²SCAN single point with band energies (28 atoms, 32 k-points, bands at 4 k-points): 14 s on 16 vCPUs (AMD EPYC).", "Our DFT code, r²SCAN DFPT Γ-point phonons, permittivity and Born charges with their ground state (28 atoms, 24 k-points, further k-points of its own for the field's response): 3.8 min on 16 vCPUs (AMD EPYC).", "pydefect, finite-size charge corrections, 13 runs: 2 to 3 s each on 4 vCPUs (AMD EPYC), summing to 29 s.", "Its runs, timed or not, include those on the perfect crystal, and any on an element, but not those behind its hull of competing phases."]}}